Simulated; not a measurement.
{"material": "In(101) on Al-ended AlB₂(10−14) (aluminium diboride structure)", "family": "metal films on borides", "design": {"metal": "In(101)", "substrate": "AlB2(10-14):Al"}, "interface": "In(101) on Al-ended AlB₂(10−14) (aluminium diboride structure)", "metal_structure": "body-centred tetragonal", "model": "A clean film on a clean face, at 0 K. It is strained to a common cell with at least six of its atoms to a layer, and never to a smaller one or a multiple of that, even where the two lattices match, so it usually meets the face at many different sites. The work of adhesion is the work to part them, or twice the metal's surface energy if that is less. The contact angle follows from it by the Young–Dupré equation.", "method": "r²SCAN+rVV10 with PAW at 450 eV, in the DFT code. The learned potential PET-MAD searched for the face's reconstruction and the film's placing, and DFT relaxed the lowest that it found, with the ceramic's lower half held and the film's outer layers rigid. There is no dipole correction. Each material's crystal and surface energy, and an insulator's band edges, were calculated once beforehand, and aren't among this design's timed runs.", "check_against_measurements": {"summary": "The work of adhesion was compared with published wetting, mostly read at second hand (Samsonov 1973, Passerone 2006 and 2007, and others). Nearly all is of liquid drops, whose works were divided by 0.78, the median ratio of the liquids' measured tensions to the calculated surface energies. On 18 pairs, changes were 1.21 J/m² off, against 1.36 for predicting none. All 18 were calculated to wet fully, though 13 were measured at over 90°, perhaps on oxidised faces. Each value is then twice the metal's surface energy, whatever the substrate. With one disputed pair, Cu on TiB₂, the method is no better than predicting no change. The height is unchecked. Those pairs are all on TiB₂, ZrB₂ and HfB₂, so the other borides are unchecked, as are films of Sb, Bi and compounds.", "properties": {"work of adhesion": {"bar": "missed, with an error in a change of 1.21 J/m² where at most 0.45 was allowed, and 55% of signs right where 80% were needed", "least_change_taken_as_resolved": "1.3 J/m²"}}}, "warnings": ["This face's ending names its highest atoms, or an ionic crystal's highest cation, which needn't make up its whole outer plane."], "work_of_adhesion_J_per_m2": 1.03, "work_to_part_J_per_m2": 1.4, "work_to_part_before_sides_relax_J_per_m2": 1.58, "work_to_part_by_PET_MAD_J_per_m2": 1.17, "given_back_as_sides_relax_J_per_m2": {"film": 0.09, "ceramic": 0.09}, "contact_angle_degrees": 0, "metal_surface_energy_J_per_m2": 0.52, "ceramic_surface_energy_mean_of_both_faces_J_per_m2": 1.82, "first_layer_above_highest_ceramic_atom_angstrom": 1.99, "first_layer_to_nearest_ceramic_atom": {"In–B": {"least_angstrom": 2.4, "mean_angstrom": 3.32, "film_atoms": 7, "film_atoms_near_the_least": 3, "near_means_within_angstrom": 0.35}, "In–Al": {"least_angstrom": 2.8, "mean_angstrom": 3.2, "film_atoms": 7, "film_atoms_near_the_least": 4, "near_means_within_angstrom": 0.35}}, "in_the_top_angstrom_of_a_cell_of_the_bare_face": "2 Al and 2 B", "area_angstrom2": 65.1, "film_principal_strains": [0.0174, -0.038], "angle_as_laid_between_film_shortest_in_plane_bond_and_face_shortest_repeat_degrees": 90.0, "k_mesh": [5, 3, 1], "crystals": ["AlB₂ is indexed in P6/mmm, with a = 2.994 Å, c = 3.259 Å, as DFT relaxed it. It started from the Materials Project's entry mp-944, which PET-MAD relaxed first."], "structure_relaxed_by_PET_MAD": {"cell_angstrom": [[2.888, -5.244, 0.0], [10.965, 2.622, 0.0], [0.0, 0.0, 29.454]], "elements": ["B", "B", "B", "B", "Al", "Al", "B", "B", "B", "B", "Al", "Al", "B", "B", "B", "B", "Al", "Al", "B", "B", "B", "B", "Al", "Al", "B", "B", "B", "B", "Al", "Al", "B", "B", "B", "B", "Al", "Al", "B", "B", "B", "B", "Al", "Al", "B", "B", "B", "B", "Al", "Al", "B", "B", "B", "B", "Al", "Al", "B", "B", "B", "B", "Al", "Al", "B", "B", "B", "B", "Al", "Al", "In", "In", "In", "In", "In", "In", "In", "In", "In", "In", "In", "In", "In", "In", "In", "In", "In", "In", "In", "In", "In", "In", "In", "In", "In", "In", "In", "In"], "positions_angstrom": [[10.552, -1.02, 5.5], [9.107, 1.602, 5.5], [10.489, 0.654, 5.593], [11.933, -1.969, 5.593], [7.15, -2.896, 5.824], [5.706, -0.274, 5.824], [2.47, -3.764, 6.111], [1.026, -1.142, 6.111], [3.877, -4.698, 6.35], [2.433, -2.076, 6.35], [8.615, -0.379, 6.282], [10.059, -3.001, 6.282], [5.358, -3.884, 6.819], [3.913, -1.261, 6.819], [5.338, -2.186, 7.11], [3.894, 0.436, 7.11], [11.605, -0.442, 7.319], [10.161, 2.18, 7.319], [6.804, -1.379, 7.637], [5.36, 1.243, 7.637], [8.24, -2.297, 7.9], [6.796, 0.325, 7.9], [3.52, -3.187, 8.029], [2.075, -0.565, 8.029], [9.688, -1.499, 8.394], [8.244, 1.123, 8.394], [9.672, 0.2, 8.673], [11.116, -2.422, 8.673], [6.365, -3.329, 8.899], [4.921, -0.707, 8.899], [11.126, 1.002, 9.158], [12.57, -1.62, 9.158], [3.049, -5.156, 9.417], [1.605, -2.534, 9.417], [7.797, -0.828, 9.679], [9.242, -3.451, 9.685], [4.49, -4.363, 9.931], [3.045, -1.74, 9.935], [4.485, -2.658, 10.174], [3.047, -0.031, 10.15], [10.676, -0.955, 10.447], [9.23, 1.669, 10.449], [5.913, -1.868, 10.72], [4.475, 0.758, 10.702], [7.331, -2.792, 11.038], [5.888, -0.174, 11.044], [2.582, -3.706, 11.232], [1.131, -1.087, 11.237], [8.795, -1.99, 11.518], [7.348, 0.633, 11.523], [8.805, -0.275, 11.729], [10.24, -2.905, 11.767], [5.459, -3.858, 12.106], [3.981, -1.19, 12.098], [10.26, 0.521, 12.226], [11.704, -2.103, 12.214], [11.703, -0.399, 12.483], [10.257, 2.23, 12.479], [6.976, -1.275, 12.799], [8.349, -3.917, 12.79], [3.621, -4.847, 12.982], [2.176, -2.223, 12.984], [3.593, -3.157, 13.17], [2.156, -0.526, 13.152], [9.963, -1.336, 13.516], [8.543, 1.266, 13.543], [10.865, -6.069, 15.578], [8.155, -4.334, 15.53], [8.178, -7.56, 14.871], [13.614, -4.315, 15.941], [10.704, -2.585, 15.94], [5.431, -5.649, 15.504], [16.276, -6.332, 15.301], [8.416, -4.993, 18.577], [5.63, -3.12, 17.865], [5.776, -6.581, 18.487], [11.27, -3.619, 18.635], [11.165, -6.921, 18.513], [14.035, -2.025, 18.555], [14.037, -5.548, 18.664], [9.417, -6.721, 21.255], [6.613, -4.848, 21.255], [6.697, -8.219, 21.255], [12.137, -5.222, 21.255], [9.333, -3.349, 21.255], [14.858, -3.724, 21.255], [12.053, -1.851, 21.255], [10.202, -4.928, 23.954], [7.398, -3.055, 23.954], [7.482, -6.426, 23.954], [12.923, -3.429, 23.954], [13.007, -6.8, 23.954], [4.678, -4.553, 23.954], [15.727, -5.302, 23.954]]}, "structure_relaxed_by_DFT": {"cell_angstrom": [[2.888, -5.244, 0.0], [10.965, 2.622, 0.0], [0.0, 0.0, 29.454]], "elements": ["B", "B", "B", "B", "Al", "Al", "B", "B", "B", "B", "Al", "Al", "B", "B", "B", "B", "Al", "Al", "B", "B", "B", "B", "Al", "Al", "B", "B", "B", "B", "Al", "Al", "B", "B", "B", "B", "Al", "Al", "B", "B", "B", "B", "Al", "Al", "B", "B", "B", "B", "Al", "Al", "B", "B", "B", "B", "Al", "Al", "B", "B", "B", "B", "Al", "Al", "B", "B", "B", "B", "Al", "Al", "In", "In", "In", "In", "In", "In", "In", "In", "In", "In", "In", "In", "In", "In", "In", "In", "In", "In", "In", "In", "In", "In", "In", "In", "In", "In", "In", "In"], "positions_angstrom": [[10.552, -1.02, 5.5], [9.107, 1.602, 5.5], [10.489, 0.654, 5.593], [11.933, -1.969, 5.593], [7.15, -2.896, 5.824], [5.706, -0.274, 5.824], [2.47, -3.764, 6.111], [1.026, -1.142, 6.111], [3.877, -4.698, 6.35], [2.433, -2.076, 6.35], [8.615, -0.379, 6.282], [10.059, -3.001, 6.282], [5.358, -3.884, 6.819], [3.913, -1.261, 6.819], [5.338, -2.186, 7.11], [3.894, 0.436, 7.11], [11.605, -0.442, 7.319], [10.161, 2.18, 7.319], [6.804, -1.379, 7.637], [5.36, 1.243, 7.637], [8.24, -2.297, 7.9], [6.796, 0.325, 7.9], [3.52, -3.187, 8.029], [2.075, -0.565, 8.029], [9.688, -1.499, 8.394], [8.244, 1.123, 8.394], [9.672, 0.2, 8.673], [11.116, -2.422, 8.673], [6.365, -3.329, 8.899], [4.921, -0.707, 8.899], [11.126, 1.002, 9.158], [12.57, -1.62, 9.158], [3.049, -5.156, 9.417], [1.605, -2.534, 9.417], [7.815, -0.821, 9.665], [9.259, -3.446, 9.667], [4.494, -4.362, 9.928], [3.05, -1.74, 9.929], [4.489, -2.656, 10.189], [3.05, -0.031, 10.167], [10.692, -0.95, 10.436], [9.245, 1.674, 10.439], [5.92, -1.868, 10.727], [4.488, 0.761, 10.7], [7.344, -2.789, 11.031], [5.906, -0.17, 11.021], [2.585, -3.709, 11.23], [1.136, -1.089, 11.239], [8.808, -1.986, 11.512], [7.365, 0.635, 11.51], [8.818, -0.272, 11.714], [10.251, -2.904, 11.749], [5.494, -3.85, 12.107], [4.02, -1.175, 12.106], [10.269, 0.522, 12.238], [11.715, -2.101, 12.223], [11.712, -0.399, 12.482], [10.266, 2.232, 12.478], [7.001, -1.263, 12.824], [8.387, -3.922, 12.806], [3.647, -4.836, 12.976], [2.202, -2.212, 12.978], [3.625, -3.144, 13.154], [2.192, -0.51, 13.119], [9.963, -1.349, 13.51], [8.539, 1.271, 13.548], [10.864, -6.043, 15.604], [8.146, -4.33, 15.566], [8.186, -7.572, 14.915], [13.617, -4.25, 15.927], [10.719, -2.546, 15.963], [5.433, -5.661, 15.491], [16.296, -6.301, 15.316], [8.408, -5.011, 18.588], [5.585, -3.07, 17.999], [5.712, -6.533, 18.504], [11.248, -3.667, 18.64], [11.185, -6.946, 18.518], [13.968, -2.015, 18.518], [14.026, -5.562, 18.635], [9.425, -6.719, 21.249], [6.62, -4.846, 21.249], [6.704, -8.217, 21.249], [12.145, -5.22, 21.249], [9.341, -3.348, 21.249], [14.865, -3.722, 21.249], [12.061, -1.849, 21.249], [10.21, -4.926, 23.948], [7.406, -3.053, 23.948], [7.49, -6.424, 23.948], [12.93, -3.427, 23.948], [13.014, -6.799, 23.948], [4.685, -4.551, 23.948], [15.735, -5.3, 23.948]]}, "work_of_adhesion_is_capped": "The calculated work to part is larger than the metal's own work of cohesion, so the work of adhesion is the latter. The work to part is the interface's, and a margin of under about 0.1 J/m² doesn't settle which would break first.", "run_times": ["search of a film's placings with PET-MAD (94 atoms): 84 s on 16 vCPUs (AMD EPYC).", "r²SCAN+rVV10 relaxation of a slab, 5 runs (28 to 94 atoms): 47 to 236 s each on 16 vCPUs (AMD EPYC)."]}